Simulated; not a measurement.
{"formula": "Na3Tm3ZrS8", "space_group": "R-3m", "property": "effective masses", "method": {"name": "r²SCAN without spin–orbit coupling or phonons, as the bare bands' conductivity masses, averaged over each edge's carriers at 300 K", "program": "Our DFT code and BoltzTraP2 26.3.1", "known_error": "We have no test with 4f electrons in the core, and in our tests against HSE06 with spin–orbit coupling, r²SCAN's mean masses were 8% off for the electrons of 12 semiconductors and 13% off for the holes of nine, which were mostly too light."}, "notes": ["A carrier's mass is the harmonic mean over directions.", "The distance to the next band is the least at one k-point, among the states within 0.1 eV of the edge.", "Real 4f levels, which are left out, can lie within the gap, and then take the place of a band edge.", "Spin–orbit coupling splits a degenerate valence top, and can make the holes' density-of-states mass lighter.", "The remaining notes are on the crystal's structure and ground state.", "Tm is calculated as trivalent, with its 4f electrons held in the core, so their moment and levels are left out. Its PAW file is pslibrary's, regenerated with an added f projector that was set by agreement with VASP.", "Tm's empty 4f level may really lie below the conduction band, and narrow the gap.", "The gap in r²SCAN is usually too narrow, unless a real 4f level lies inside it."], "structure": {"cell": {"a": 7.737, "c": 19.967}, "sites": [["Na", "9d", 0.5, 0, 0.5], ["Tm", "9e", 0.5, 0, 0], ["Zr", "3a", 0, 0, 0], ["S", "6c", 0, 0, 0.2583], ["S", "18h", 0.1605, 0.8395, 0.0726]], "relaxed_in": "r²SCAN", "starting_structure": "a calculated one from the Alexandria database"}, "values": {"electron_mass_mₑ": 0.88, "electron_masses_by_direction_mₑ": {"in the ab plane": 0.71, "along c": 1.7}, "electron_density_of_states_mass_mₑ": 0.9, "effective_density_of_conduction_states_at_300_K_per_cm3": 2.2e+19, "conduction_bottom_at": "Γ", "distance_to_the_next_conduction_band_eV": 0.06, "hole_mass_mₑ": 0.86, "hole_masses_by_direction_mₑ": {"in the ab plane": 0.6, "along c": 6.5}, "hole_density_of_states_mass_mₑ": 2.1, "effective_density_of_valence_states_at_300_K_per_cm3": 7.5e+19, "valence_top_at": "Γ", "distance_to_the_next_valence_band_eV": 0.0}, "ground_state": {"method": "r²SCAN", "program": "our DFT code", "energy_above_hull_meV_per_atom": 0, "magnetic_order_without_4f_moments": "none"}, "notes_on_the_results": {"notes": ["Two bands meet at the valence top, to within 5 meV."]}, "run_times": {"this_property": ["Our DFT code, r²SCAN single point with band energies (15 atoms, 3×3×3 k-mesh, bands at 28 k-points): 18 s on 4 vCPUs (Intel Xeon).", "Our DFT code, r²SCAN single point with band energies, 5 runs (15 atoms, 3×3×3 k-mesh): from 8 s (bands at 80 k-points) to 48 s (bands at 320 k-points) on 16 vCPUs (Intel Xeon), summing to 1.8 min.", "BoltzTraP2, band interpolation and Boltzmann transport (15 atoms, 6 bands, 503 irreducible k-points): 21 s on 4 vCPUs (AMD EPYC).", "Together these used 31 vCPU-minutes."]}}